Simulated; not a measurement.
{"formula": "Zn5Te4S", "space_group": "Imm2", "property": "point defect", "of": {"defect": "Zn vacancy", "site": ["Zn", "2a", 0, 0, 0]}, "method": {"name": "r²SCAN+rVV10 supercell at one k-point, searched from several starting structures in PBEsol, corrected for its size, and set against HSE06's band edges", "program": "VASP 6.6.1, with our DFT code for the band edges and the permittivity, and pydefect 0.10.1 for the correction", "known_error": "This sort of defect wasn't checked systematically, but donors' levels deeper than 0.1 eV were 0.4 eV from measured ones on average, and anion vacancies' 0.6 eV, and localised holes were up to 0.8 eV too deep; formation energies were 0.5 eV off for Schottky and Frenkel pairs, nearly all in halides, and a like calculation of neutral oxygen vacancies was 0.8 eV off."}, "notes": ["Charges from +2 to −2 were calculated, in a supercell of 50 atoms whose images lie 10.3 Å apart. There, at one mean-value k-point, away from Γ, VASP relaxed 25 defect structures with PBEsol, and then, with r²SCAN+rVV10, the best at each charge that the defect held. A relaxation stops, often at its first step in the second functional, once it is predicted to gain under 4 meV more in the first or 8 meV in the second, and that gain is counted. One that runs out of steps may have up to 50 meV left. The size correction (after Kumagai and Oba) uses a static permittivity of 10.1 to 10.5 by axis. Of three sites it is on the one that is lowest at a charge of −2, by 0.18 and 0.24 eV in PBEsol. Its other charges were started only there, and on another site its levels may differ.", "At a charge of 0 or above, the vacancy's holes can bond the anions around it in many ways. So further starting structures brought those anions together, or moved one towards the empty site. The most promising new structures, if any, were also relaxed in r²SCAN+rVV10, and count where it finds them clearly lower. A still lower one isn't ruled out.", "The remaining notes are on the crystal's structure and ground state.", "The gap in r²SCAN+rVV10 is typically 20 to 30% too narrow, by our tests.", "With spin–orbit coupling a gap in r²SCAN+rVV10 is usually too narrow, so it needn't be nearer the real one than the gap without."], "caution": "Some of these results are doubtful; see the notes after them.", "structure": {"cell": {"a": 4.204, "b": 21.059, "c": 5.909}, "sites": [["Zn", "2a", 0, 0, 0], ["Zn", "4d", 0, 0.2007, 0.0522], ["Zn", "4d", 0, 0.4113, 0.0535], ["Te", "4d", 0, 0.0953, 0.2894], ["Te", "4d", 0, 0.3048, 0.2916], ["S", "2b", 0, 0.5, 0.2928]], "relaxed_in": "r²SCAN+rVV10", "starting_structure": "a calculated one, made by putting other elements into a structure from the Materials Project or the Crystallography Open Database and relaxing it with the learned potential PET-OMat"}, "values": {"host_band_gap_eV": 1.97, "stable_charges": [0, -1, -2], "further_charges_may_be_stable": true, "transition_levels": [{"charges": "0/-1", "above_valence_band_eV": null, "below_conduction_band_eV": null}, {"charges": "-1/-2", "above_valence_band_eV": 0.67, "below_conduction_band_eV": 1.29}], "formation_energy_with_fermi_level_at_valence_band_top_eV": {"0": null, "-1": 1.52, "-2": 2.19}, "formation_energy_with_fermi_level_in_mid_gap_eV": 0.23, "growth_for_these_energies": {"favours_the_defect": "most", "chemical_potentials_from_elements_at_0_K_eV": {"Zn": -1.07}, "in_equilibrium_with": ["the phases into which the crystal would decompose, in its place", "elemental Te", "solid ZnTe from the Materials Project"]}, "opposite_growth": {"chemical_potentials_from_elements_at_0_K_eV": {"Zn": 0.0}, "in_equilibrium_with": ["the phases into which the crystal would decompose, in its place", "elemental Zn"], "adds_to_formation_energy_eV": 1.07}, "unpaired_electrons": {"-1": 1, "-2": 0}}, "ground_state": {"method": "r²SCAN+rVV10", "program": "our DFT code", "energy_above_hull_meV_per_atom": 30, "magnetic_order": "none"}, "notes_on_the_results": {"notes": ["Aligned by the mean electrostatic potential, HSE06's valence-band top lies 0.25 eV below r²SCAN+rVV10's, and its conduction-band bottom 0.25 eV above r²SCAN+rVV10's, whose gap is 1.46 eV with the supercell's settings. These values leave out spin–orbit coupling, which narrows the ground state's gap by 0.16 eV. Unless it is said below, a deep level stays put while those edges move, so its depth changes by that edge's shift.", "The level (0/−1) isn't given: a further hole may well be held like the one before it, but this method can't show how deeply. At the level (−1/−2) the hole is localised on and around one Te (one with 3 Zn neighbours), though it is at the point of spreading. Its energy is taken from the orbital that it empties, in the distorted cell with that orbital filled, since r²SCAN would spread it out, and moves with the valence-band top from r²SCAN to HSE06. In our tests holes that spread this far over their neighbours came out 0.2 to 0.3 eV too deep in a cell of the usual size. It isn't known whether the defect can turn positive.", "At a charge of −2, its 2 nearest S (at first 2.43 Å away) move about 0.15 Å outwards, and its 2 nearest Te (at first 2.64 Å away) move about 0.2 Å inwards. At a charge of −1 the defect has the localised hole. 36% of its orbital is on one Te, with 19% on another Te nearby. The first Te's 3 bonds to Zn, of 2.58 Å, lengthen by between 0.02 and 0.09 Å.", "These energies put the crystal 30 meV per atom above its competing phases of other formulas, which is within the functional's error, so it is taken as level with them, which narrows the chemical potentials' range or fixes them.", "The following capture's numbers are only for information, and aren't settled, since the carrier is loosely trapped, and in GaN such a one's emission came out 0.8 eV too low. At a charge of −1 the defect can capture an electron from the conduction-band bottom, which frees 1.29 eV. The atoms then move, by 3.4 amu^½ Å in mass-weighted distance, and give 0.23 eV to phonons, so the emission peaks at 1.06 eV. Of that relaxation, 0.06 eV is the correction for the cell's size, mostly for the ions' polarisation beyond it. The motion and its forces are only those within the cell. By the forces that set off that motion, the phonons' mean energy is 18 meV, and so the Huang–Rhys factor is 12. That makes the band 0.15 eV wide at half its height in the cold, and 0.26 eV at 300 K. The two states' parabolas cross 1.2 eV up, which is the classical barrier to capture without light. Any error in HSE06's gap passes into these energies.", "These further numbers aren't settled. A state at a charge of 0 isn't counted, since this method can't put a further, loosely held hole on the same footing as the trapped first one. If it is counted, then by r²SCAN+rVV10's own states, at +2, +1, 0 and −2, without the trapped one, (0/−2) lies 0.41 eV above the valence-band top.", "These numbers aren't settled, and are only for information. With the Fermi level at the valence-band top, the formation energy came out at 1.47 eV or less at a charge of 0. A bound isn't a run's energy, but that of the next charge with a weakly bound carrier added.", "With the Fermi level at the valence-band top, the formation energy is 2.30 eV at a charge of +2 and 2.81 eV at +1. By these runs those charges are never stable, and in a larger cell the defect may not keep them.", "With the Fermi level less than 0.87 eV below the conduction-band bottom its energy is below zero, so it would form until it had pushed the Fermi level back."]}, "run_times": {"this_property": ["Our DFT code, r²SCAN single point, 2 runs (10 atoms): 11 s (40 k-points) and 23 s (200 k-points) on 4 vCPUs (AMD EPYC).", "Our DFT code, r²SCAN single point with band energies, 3 runs (10 atoms): from 10 s (40 k-points, bands at 8 k-points) to 23 s (40 k-points, bands at 60 k-points) on 4 vCPUs, summing to 46 s.", "Our DFT code, HSE06 single point with band energies (10 atoms, 48 k-points, bands at 1 k-point): 91 s on 16 vCPUs (AMD EPYC).", "Our DFT code, r²SCAN DFPT Γ-point phonons, permittivity and Born charges with their ground state (10 atoms, 64 k-points, 432-point k-mesh for the density and further k-points of its own for the field's response): 7.2 min on 4 vCPUs (Intel Xeon Platinum 8488C).", "pydefect, finite-size charge corrections, 25 runs: 2 to 3 s each on 4 vCPUs, summing to 53 s.", "Its runs, timed or not, include those on the perfect crystal, and any on an element, but not those behind its hull of competing phases."]}}